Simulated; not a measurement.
{"material": "amorphous SiO₂/largely crystalline HfO₂ with an oxide layer of 75% Sn and 25% Sr", "family": "dipole layers between amorphous silica and largely crystalline hafnia", "design": {"dopant": "Sr", "codopant": "Sn", "share": 75}, "added_cations_1e14_per_cm2": {"Sn": 5.44, "Sr": 1.81}, "method": "Learned potentials made this structure. NEP89 quenched the two films, and PET-MAD relaxed them, and then, with every mass set to 25 u, melted the middle of the stack at 5000 K, held it at 3200 K for 4.5 ps, cooled it to 1400 K in 9 ps and then to 100 K, and relaxed it. r²SCAN at 500 eV (PAW, Γ point, dipole correction) then relaxed it for up to 12 steps, towards 0.12 eV/Å. Atoms tagged 0 stayed where the potentials put them, and those tagged 2 moved as one body. The undoped stacks' and crystalline oxides' values were calculated beforehand in the DFT code, with the same PAW files. A threshold shift is the vacuum step of a blank, which is the same stack with a layer of HfO₂, less this stack's.", "check_against_measurements": "This method missed its check: for six elements, differences between mean shifts were 0.32 V off, where 0.25 was allowed and predicting no change gives 0.44. That supports a large change's direction, and not its size. The other quantities are unchecked. No measured shift was compared for Sn. Measured with Sr alone, in other stacks: the most negative of five caps of unknown dose (Kirsch et al., Applied Physics Letters, 2008), whose shifts were 0.25 to 0.6 V in size (Sivasubramani et al., VLSI Symposium 2007).", "limits": "There is no silicon channel, gate metal or fixed charge, and the layer was put at the interface by hand. The potentials have no explicit long-range electrostatics. PET-MAD's energies favour large dipoles more than r²SCAN's do, so it probably exaggerates differences between layers. The slab's free faces can set its gap. The melt's height is fixed by an assumed volume for each oxide, which the added thickness mostly repeats.", "note": "This is one small glass. Its step scatters from glass to glass by 0.6 to 1.2 V, depending on the layer, so only the mean of many is a prediction. A state's shares are as the DFT code divides it among the atoms, and another division would give other shares.", "zero_of_the_shifts": "The blank only adds HfO₂ to HfO₂, which should shift nothing, yet its vacuum step lies 0.26 ± 0.05 V from that of the stack with no layer, for an unknown cause. So the zero of these shifts is unsure by about that much, and those from the blank were mostly more negative than the measured ones.", "threshold_shift_of_all_cells_V": {"mean": -0.288, "standard_error": 0.073, "cells": 123, "mean_from_the_stack_with_no_layer": -0.022}, "r2SCAN": {"vacuum_step_hafnia_less_silica_eV": -1.505, "slab_gap_eV": 1.491, "highest_filled_state_shares": {"Si": 0.03, "O": 0.95, "Hf": 0.0, "Sn": 0.0, "Sr": 0.02}, "lowest_empty_state_shares": {"Si": 0.0, "O": 0.54, "Hf": 0.05, "Sn": 0.4, "Sr": 0.01}, "threshold_shift_V": 0.112, "largest_force_left_eV_per_angstrom": 0.114, "dopants": {"Sn": {"effective_coordination_number": 4.75, "oxygen_bond_angstrom": 2.013, "share_of_its_oxygens_on_Si": 0.04, "share_of_its_oxygens_on_Hf": 0.84}, "Sr": {"effective_coordination_number": 4.99, "oxygen_bond_angstrom": 2.484, "share_of_its_oxygens_on_Si": 0.56, "share_of_its_oxygens_on_Hf": 0.33}}, "Si_O_Si_bridges": 46, "oxygens_on_one_Si": 4, "O_O_bonds": 0}, "structure_from_the_learned_potentials": {"cell_angstrom": [10.5, 10.5, 29.0], "elements": "Si O O O O O O O O O Si Si O Si O O O O O Si O O Si Si Si O O Si O O O O O Si Si Si Si O O O Si O Si O O Si O Si O O O O O O O Si Si O O Si O Si Si O O Si O O O O O Si Hf Hf O Hf Hf O O O Hf O Hf O O O O O O O O O O O Hf Hf O O O O O O O O O O O Hf O O O Hf O Hf Hf O Hf O O Hf O Hf Hf O O Hf O O Hf O O Hf Hf O Hf O O O Hf O Hf O O Hf O O Sn Sn Sn O Sr O O O O O Sn O Sn O O O O O Sr Sn", "tags": "0100100000001111101000011001101000111101010101101010101100100110000111101112121222122222222111221122211212211212121112121222111221112121111212211111111111111111111111", "positions_angstrom": [[1.001, 0.464, 6.107], [0.664, 8.903, 9.737], [0.733, 9.462, 5.48], [10.414, 1.648, 5.766], [2.624, 8.728, 11.514], [9.079, 9.995, 8.444], [3.467, 5.588, 7.319], [7.79, 6.24, 5.119], [2.524, 7.428, 5.494], [0.857, 7.606, 7.432], [3.625, 1.691, 6.571], [9.263, 5.832, 5.702], [8.681, 0.974, 12.106], [4.004, 9.555, 11.529], [5.191, 2.169, 9.803], [6.64, 4.064, 11.53], [7.14, 6.662, 11.475], [1.061, 4.887, 7.669], [0.226, 9.582, 12.234], [0.24, 6.236, 8.062], [2.949, 3.075, 7.057], [9.174, 3.035, 7.799], [0.988, 7.881, 5.83], [7.671, 5.22, 11.011], [2.707, 4.149, 11.23], [4.939, 6.402, 5.171], [7.831, 2.153, 5.741], [10.201, 0.658, 11.863], [10.487, 6.143, 9.625], [4.55, 7.909, 7.251], [3.321, 5.32, 12.166], [6.599, 3.22, 7.799], [0.977, 0.293, 7.713], [2.572, 4.368, 7.932], [6.354, 2.546, 10.908], [0.102, 10.281, 9.017], [0.129, 5.662, 11.152], [7.373, 9.013, 10.294], [10.41, 6.859, 5.109], [5.252, 8.551, 11.878], [3.802, 6.824, 6.286], [7.732, 2.366, 10.03], [9.294, 2.764, 6.175], [7.919, 4.879, 9.439], [5.089, 1.95, 5.903], [6.321, 7.9, 10.838], [4.921, 4.977, 14.709], [7.906, 3.385, 8.776], [2.884, 4.213, 9.562], [3.947, 0.714, 7.804], [3.762, 0.228, 12.657], [9.305, 6.053, 7.326], [0.126, 0.843, 10.241], [6.349, 5.993, 7.281], [2.981, 5.741, 16.417], [4.27, 1.813, 12.794], [7.565, 9.588, 8.775], [6.233, 4.165, 5.344], [0.637, 7.046, 11.814], [6.339, 5.727, 5.674], [6.504, 0.295, 8.549], [5.005, 0.736, 9.037], [1.023, 8.539, 11.286], [2.498, 0.951, 5.659], [7.126, 8.416, 7.756], [6.422, 2.822, 6.212], [9.533, 4.225, 5.449], [9.165, 5.124, 11.72], [5.561, 7.244, 9.557], [3.308, 2.74, 11.832], [4.373, 10.19, 10.097], [5.906, 7.376, 7.986], [1.845, 2.842, 19.839], [8.812, 2.738, 19.822], [8.893, 1.307, 17.576], [8.835, 7.058, 23.462], [5.493, 8.422, 19.697], [1.831, 8.312, 21.878], [3.573, 8.937, 20.193], [1.835, 0.338, 22.072], [3.584, 9.725, 22.361], [5.334, 8.313, 21.88], [6.989, 5.588, 18.746], [0.087, 5.908, 23.886], [3.584, 3.102, 23.833], [8.834, 5.586, 22.076], [0.084, 8.348, 23.834], [5.332, 3.062, 21.876], [7.08, 3.1, 23.832], [7.084, 8.351, 23.837], [3.585, 0.662, 23.886], [0.069, 9.556, 20.136], [3.286, 4.332, 20.105], [7.228, 9.565, 20.18], [3.584, 4.473, 22.361], [0.084, 9.723, 22.364], [5.29, 10.481, 18.719], [7.084, 7.052, 20.211], [0.085, 3.1, 23.831], [7.083, 0.661, 23.891], [1.835, 3.063, 21.876], [5.054, 6.342, 18.798], [1.96, 3.888, 14.55], [3.585, 5.911, 23.889], [1.201, 1.262, 16.612], [8.833, 8.313, 21.88], [5.336, 0.337, 22.072], [0.182, 0.176, 18.033], [6.725, 4.535, 17.032], [5.333, 5.587, 22.073], [3.27, 1.572, 19.612], [7.084, 9.723, 22.366], [9.792, 3.417, 15.612], [1.836, 7.058, 23.46], [5.158, 1.941, 19.022], [2.194, 7.24, 14.454], [7.19, 0.037, 17.904], [8.833, 0.336, 22.077], [8.717, 6.634, 18.236], [5.335, 1.808, 23.46], [7.586, 7.324, 15.468], [8.834, 1.809, 23.461], [5.334, 7.058, 23.462], [7.082, 5.912, 23.886], [0.241, 6.444, 16.732], [5.367, 3.332, 15.66], [6.306, 1.9, 17.235], [0.085, 0.661, 23.887], [1.835, 1.81, 23.46], [10.491, 6.995, 20.006], [0.097, 4.21, 20.266], [1.705, 8.269, 19.779], [7.083, 4.474, 22.361], [0.161, 1.661, 19.461], [0.085, 4.474, 22.361], [9.047, 4.016, 18.252], [7.271, 4.269, 20.18], [4.313, 3.386, 17.603], [8.748, 8.142, 19.799], [1.837, 5.588, 22.07], [0.046, 5.544, 18.625], [3.58, 8.352, 23.832], [8.833, 3.062, 21.878], [2.066, 7.588, 16.424], [1.064, 4.366, 11.387], [0.279, 8.923, 15.782], [3.1, 5.498, 14.196], [3.516, 5.153, 18.258], [8.129, 3.024, 16.668], [7.179, 2.937, 14.914], [9.054, 2.977, 13.288], [1.499, 3.974, 18.008], [9.06, 9.266, 17.963], [4.015, 8.387, 16.245], [0.581, 1.507, 12.927], [6.572, 8.344, 17.957], [9.254, 7.809, 16.417], [2.073, 6.599, 18.635], [5.947, 8.344, 16.057], [4.284, 2.158, 14.362], [6.839, 10.082, 16.005], [7.156, 1.684, 19.63], [1.611, 9.179, 17.979], [5.813, 1.784, 12.221], [1.611, 10.373, 14.287], [1.154, 3.197, 16.158]]}, "structure_after_r2SCAN": {"cell_angstrom": [10.5, 10.5, 29.0], "elements": "Si O O O O O O O O O Si Si O Si O O O O O Si O O Si Si Si O O Si O O O O O Si Si Si Si O O O Si O Si O O Si O Si O O O O O O O Si Si O O Si O Si Si O O Si O O O O O Si Hf Hf O Hf Hf O O O Hf O Hf O O O O O O O O O O O Hf Hf O O O O O O O O O O O Hf O O O Hf O Hf Hf O Hf O O Hf O Hf Hf O O Hf O O Hf O O Hf Hf O Hf O O O Hf O Hf O O Hf O O Sn Sn Sn O Sr O O O O O Sn O Sn O O O O O Sr Sn", "tags": "0100100000001111101000011001101000111101010101101010101100100110000111101112121222122222222111221122211212211212121112121222111221112121111212211111111111111111111111", "positions_angstrom": [[1.001, 0.464, 6.107], [0.645, 8.898, 9.747], [0.733, 9.462, 5.48], [10.414, 1.648, 5.766], [2.706, 8.624, 11.372], [9.079, 9.995, 8.444], [3.467, 5.588, 7.319], [7.79, 6.24, 5.119], [2.524, 7.428, 5.494], [0.857, 7.606, 7.432], [3.625, 1.691, 6.571], [9.263, 5.832, 5.702], [8.723, 0.766, 12.062], [4.03, 9.514, 11.477], [5.154, 2.179, 9.766], [6.596, 4.097, 11.484], [7.162, 6.674, 11.477], [1.061, 4.887, 7.669], [0.46, 9.665, 12.245], [0.24, 6.236, 8.062], [2.949, 3.075, 7.057], [9.174, 3.035, 7.799], [0.988, 7.881, 5.83], [7.664, 5.236, 10.988], [2.714, 4.18, 11.162], [4.939, 6.402, 5.171], [7.831, 2.153, 5.741], [10.268, 0.643, 11.818], [10.472, 6.164, 9.622], [4.55, 7.909, 7.251], [3.381, 5.423, 11.937], [6.599, 3.22, 7.799], [0.977, 0.293, 7.713], [2.572, 4.368, 7.932], [6.302, 2.586, 10.856], [0.105, 10.271, 9.009], [0.12, 5.68, 11.144], [7.381, 9.016, 10.29], [10.41, 6.859, 5.109], [5.284, 8.548, 11.902], [3.802, 6.824, 6.286], [7.72, 2.382, 10.052], [9.294, 2.764, 6.175], [7.909, 4.886, 9.421], [5.089, 1.95, 5.903], [6.34, 7.904, 10.838], [4.965, 5.012, 14.377], [7.906, 3.385, 8.776], [2.898, 4.175, 9.522], [3.947, 0.714, 7.804], [3.762, 0.239, 12.546], [9.305, 6.053, 7.326], [0.166, 0.86, 10.202], [6.349, 5.993, 7.281], [3.147, 6.092, 16.077], [4.274, 1.824, 12.719], [7.565, 9.588, 8.775], [6.233, 4.165, 5.344], [0.591, 7.074, 11.82], [6.339, 5.727, 5.674], [6.504, 0.295, 8.549], [5.01, 0.728, 9.018], [1.086, 8.536, 11.278], [2.498, 0.951, 5.659], [7.126, 8.416, 7.756], [6.422, 2.822, 6.212], [9.533, 4.225, 5.449], [9.159, 5.107, 11.686], [5.576, 7.246, 9.562], [3.325, 2.788, 11.799], [4.43, 10.15, 10.063], [5.906, 7.376, 7.986], [1.948, 3.206, 19.47], [8.914, 3.076, 19.449], [8.951, 1.727, 17.41], [8.926, 7.429, 23.073], [5.564, 8.763, 19.327], [1.922, 8.683, 21.489], [3.652, 9.246, 19.804], [1.926, 0.708, 21.684], [3.675, 10.095, 21.972], [5.425, 8.683, 21.491], [7.06, 5.949, 18.356], [0.178, 6.279, 23.497], [3.675, 3.472, 23.444], [8.925, 5.956, 21.687], [0.175, 8.719, 23.446], [5.423, 3.433, 21.487], [7.171, 3.471, 23.443], [7.174, 8.722, 23.448], [3.676, 1.032, 23.497], [0.16, 9.916, 19.749], [3.363, 4.728, 19.761], [7.347, 9.902, 19.786], [3.675, 4.844, 21.972], [0.175, 10.094, 21.975], [5.374, 10.862, 18.513], [7.18, 7.398, 19.825], [0.176, 3.471, 23.442], [7.174, 1.032, 23.502], [1.926, 3.434, 21.488], [5.133, 6.713, 18.442], [2.053, 4.138, 14.29], [3.676, 6.281, 23.5], [1.215, 1.606, 16.359], [8.924, 8.683, 21.491], [5.427, 0.708, 21.683], [0.234, 0.51, 17.793], [6.761, 4.884, 16.668], [5.424, 5.958, 21.684], [3.383, 1.924, 19.445], [7.175, 10.094, 21.977], [9.768, 3.709, 15.243], [1.927, 7.428, 23.071], [5.275, 2.314, 18.92], [2.338, 7.49, 14.114], [7.254, 0.417, 17.669], [8.924, 0.707, 21.688], [8.785, 7.0, 17.823], [5.426, 2.179, 23.071], [7.633, 7.814, 15.076], [8.925, 2.18, 23.072], [5.424, 7.429, 23.073], [7.173, 6.282, 23.497], [0.317, 6.716, 16.335], [5.339, 3.452, 15.455], [6.398, 2.297, 17.118], [0.176, 1.032, 23.498], [1.926, 2.181, 23.071], [10.573, 7.348, 19.61], [0.192, 4.574, 19.887], [1.796, 8.607, 19.39], [7.174, 4.845, 21.972], [0.279, 2.016, 19.19], [0.176, 4.845, 21.972], [9.127, 4.394, 17.886], [7.336, 4.618, 19.779], [4.373, 3.69, 17.395], [8.835, 8.481, 19.417], [1.928, 5.959, 21.681], [0.125, 5.886, 18.243], [3.671, 8.722, 23.443], [8.924, 3.433, 21.489], [2.152, 7.906, 16.059], [1.084, 4.405, 11.35], [0.399, 9.153, 15.417], [3.207, 5.728, 13.927], [3.618, 5.504, 17.915], [8.149, 3.387, 16.371], [7.134, 3.054, 14.696], [8.904, 2.887, 13.047], [1.562, 4.323, 17.635], [9.138, 9.62, 17.579], [4.06, 8.842, 15.822], [0.554, 1.656, 12.812], [6.601, 8.734, 17.573], [9.334, 8.121, 16.028], [2.162, 6.953, 18.235], [6.003, 8.847, 15.67], [4.225, 2.129, 14.299], [6.848, 10.596, 15.734], [7.27, 1.991, 19.472], [1.686, 9.541, 17.612], [5.825, 1.803, 12.183], [1.787, 10.754, 14.224], [1.114, 3.508, 15.828]]}, "run_times": ["melt and quench of 2 cells with the learned potential PET-MAD, 64 runs (166 atoms): 2,169 to 5,450 s each on 4 vCPUs (AMD EPYC, Intel Xeon).", "r²SCAN relaxation, 127 runs (166 atoms): 110 to 1,096 s each on 16 vCPUs (AMD EPYC, Intel Xeon).", "HSE06 single point, 4 runs (166 atoms): 696 to 1,161 s each on 16 vCPUs (Intel Xeon)."]}